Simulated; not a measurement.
{"formula": "NaSnBr3", "space_group": "Cmc2_1", "property": "effective masses", "method": {"name": "r²SCAN+rVV10 without spin–orbit coupling or phonons, as the bare bands' conductivity masses, averaged over each edge's carriers at 300 K", "program": "The DFT code and BoltzTraP2 26.3.1", "known_error": "In our tests against HSE06 with spin–orbit coupling, r²SCAN's mean masses were 8% off for the electrons of 12 semiconductors and 13% off for the holes of nine, which were mostly too light."}, "notes": ["The layers lie in the ac plane.", "A carrier's mass is the harmonic mean over directions.", "The distance to the next band is the least at one k-point, among the states within 0.1 eV of the edge.", "Spin–orbit coupling on its heavy atoms can change the masses markedly.", "Coordinates of k are in the reciprocal axes of the conventional cell.", "The remaining notes are on the crystal's structure and ground state.", "The gap of a halide in r²SCAN+rVV10 is typically 25 to 35% too narrow, by our tests.", "With spin–orbit coupling a gap in r²SCAN+rVV10 is usually too narrow, so it needn't be nearer the real one than the gap without."], "caution": "The crystal's structure or ground state is in some doubt; see the notes after the results.", "values": {"electron_mass_mₑ": 0.7, "electron_masses_by_direction_mₑ": {"along a": 0.32, "along c": 0.93, "along b": 6.4}, "electron_mass_within_layers_mₑ": 0.48, "electron_density_of_states_mass_mₑ": 1.6, "effective_density_of_conduction_states_at_300_K_per_cm3": 5e+19, "conduction_bottom_at": "zone-boundary point k = (0, 1, 0)", "distance_to_the_next_conduction_band_eV": 0.0, "hole_mass_mₑ": 1.7, "hole_masses_by_direction_mₑ": {"along a": 1.0, "along c": 1.4, "along b": 9.8}, "hole_mass_within_layers_mₑ": 1.2, "hole_density_of_states_mass_mₑ": 4.0, "effective_density_of_valence_states_at_300_K_per_cm3": 2e+20, "valence_top_at": "near k = (0.25, 1, 0)", "distance_to_the_next_valence_band_eV": 0.53}, "structure": {"cell": {"a": 4.258, "b": 20.441, "c": 7.256}, "sites": [["Na", "4a", 0, 0.1593, 0], ["Sn", "4a", 0, 0.3528, 0.0038], ["Br", "4a", 0, 0.0739, 0.3354], ["Br", "4a", 0, 0.2488, 0.6587], ["Br", "4a", 0, 0.4162, 0.3319]], "relaxed_in": "r²SCAN+rVV10", "starting_structure": "a calculated one from the Alexandria database"}, "ground_state": {"method": "r²SCAN+rVV10", "program": "dft", "energy_above_hull_meV_per_atom": 51, "magnetic_order": "none"}, "notes_on_the_results": {"notes": ["The valence band comes within 0.02 eV of its top at a point near k = (0.2, 0, 0) too.", "The remaining notes are on the crystal's structure and ground state.", "Another structure of this formula, one built by analogy in space group Pnma, lies 28 meV per atom below the crystal."]}, "run_times": {"this_property": ["r²SCAN+rVV10 single point with band energies, 2 runs (10 atoms, 36 k-points): 8 s (bands at 1 k-point) and 23 s (bands at 42 k-points) on 4 vCPUs (AMD EPYC).", "r²SCAN+rVV10 single point with band energies, 4 runs (10 atoms, 36 k-points): from 9 s (bands at 222 k-points) to 13 s (bands at 320 k-points) on 16 vCPUs (AMD EPYC), summing to 43 s.", "BoltzTraP2, band interpolation and Boltzmann transport (10 atoms, 4 bands, 483 irreducible k-points): 6 s on 4 vCPUs (Intel Xeon).", "Together these used 14 vCPU-minutes."]}}